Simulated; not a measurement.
{"formula": "Ba2AgGa7", "space_group": "P-4m2", "property": "electric field gradients and quadrupole couplings", "method": {"name": "r²SCAN", "program": "dft", "known_error": "In our tests on 74 crystals, 83 quadrupole couplings of various elements lay typically 10% from the measured ones, and within 25% four times in five, though small ones can be far off."}, "notes": ["The gradients are for atoms at rest. Vzz is the tensor's principal value of largest size. A coupling is the size of eQVzz/h, for the isotope's tabulated quadrupole moment Q (Stone, IAEA, INDC(NDS)-0833, 2021). A site's number counts its element's sites in the structure's order."], "caution": "Some of these results are doubtful; see the notes after them.", "structure": {"cell": {"a": 4.55, "c": 10.907}, "sites": [["Ba", "2g", 0, 0.5, 0.2541], ["Ag", "1a", 0, 0, 0], ["Ga", "1b", 0.5, 0.5, 0], ["Ga", "1c", 0.5, 0.5, 0.5], ["Ga", "1d", 0, 0, 0.5], ["Ga", "2g", 0, 0.5, 0.6284], ["Ga", "2g", 0, 0.5, 0.8713]], "relaxed_in": "r²SCAN", "starting_structure": "a calculated one from the Materials Project"}, "values": {"sites": {"Ba": {"Vzz_1e21_V_per_m2": -3.78, "asymmetry": 0.8, "isotope": "137Ba", "quadrupole_coupling_size_MHz": 21.6, "highest_NQR_line_MHz": 11.9}, "Ag": {"Vzz_1e21_V_per_m2": -3.39, "asymmetry": 0.0}, "Ga1": {"Vzz_1e21_V_per_m2": -4.41, "asymmetry": 0.0, "Vzz_axis": "along c", "isotope": "69Ga", "quadrupole_coupling_size_MHz": 18.2, "highest_NQR_line_MHz": 9.11}, "Ga2": {"Vzz_1e21_V_per_m2": -6.05, "asymmetry": 0.0, "Vzz_axis": "along c", "isotope": "69Ga", "quadrupole_coupling_size_MHz": 25.0, "highest_NQR_line_MHz": 12.5}, "Ga3": {"Vzz_1e21_V_per_m2": -5.63, "asymmetry": 0.0, "Vzz_axis": "along c", "isotope": "69Ga", "quadrupole_coupling_size_MHz": 23.3, "highest_NQR_line_MHz": 11.6}, "Ga4": {"Vzz_1e21_V_per_m2": 0.21, "asymmetry": 0.16, "Vzz_axis": "at right angles to c", "isotope": "69Ga", "quadrupole_coupling_size_MHz": 0.885, "highest_NQR_line_MHz": 0.445}, "Ga5": {"Vzz_1e21_V_per_m2": 0.96, "asymmetry": 0.7, "Vzz_axis": "along c (towards a neighbouring Ga)", "isotope": "69Ga", "quadrupole_coupling_size_MHz": 3.99, "highest_NQR_line_MHz": 2.15}}}, "ground_state": {"method": "r²SCAN", "program": "dft", "energy_above_hull_meV_per_atom": 7, "magnetic_order": "none"}, "notes_on_the_results": {"notes": ["At Ga4, a coarser mesh of k-points changes the gradient by 20%.", "At Ga5, a coarser mesh of k-points changes the gradient by 9%.", "By Löwdin's projections, Ga1's p orbital along the axis of Vzz holds 0.75 electrons, and the two across it 0.70 each on average; Ga2's p orbital along the axis of Vzz holds 0.74 electrons, and the two across it 0.60 each on average; Ga3's p orbital along the axis of Vzz holds 0.73 electrons, and the two across it 0.60 each on average. These counts move charge from anions to cations, so they compare only between sites with like neighbours, and to about 0.03 electron. In our tests an imbalance of under 0.2 electron followed the gradient poorly.", "At Ba and Ag, a coarser mesh of k-points may change the gradient by up to a quarter, or by 0.04 × 10²¹ V/m² where it is small.", "Where the asymmetry is near 1, Vzz's sign and axis say little."]}, "run_times": {"this_property": ["r²SCAN single point with electric field gradients (10 atoms, 1,690 k-points): 26 s on 16 vCPUs (AMD EPYC).", "r²SCAN single point with electric field gradients (10 atoms, 784 k-points): 45 s on 4 vCPUs (AMD EPYC).", "r²SCAN single point (10 atoms, 384 k-points): 30 s on 4 vCPUs (AMD EPYC).", "Together these used 12 vCPU-minutes."]}}